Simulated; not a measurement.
{"film": "amorphous La₂Hf₂O₇", "guest": "Al", "charge": "+3", "method": "Plane-wave PAW DFT in our DFT code, at Γ, in fixed periodic cells with one added atom of the guest. Many starts were proposed by a learned potential, and r²SCAN found every structure here, with a cutoff of 330 eV, coarse grids and a held total spin. Energies are single points at those structures, with a free spin and the program's search for lower electronic states, in r²SCAN, r²SCAN+rVV10 and PBEsol at 570 eV, and in HSE06 and DD-PBE0 at 510 eV. (The cutoffs are smooth, and the program's warnings quote their upper ends, 10% higher.) Another method may prefer another site, spin or path than r²SCAN's. DD-PBE0 is PBE0 with 1/ε∞ of exact exchange, here 0.24. A full shell with a wide gap was tested for a magnetic state only in r²SCAN. There is no spin–orbit coupling, and no thermal or zero-point term. A cell's highest filled and lowest empty Kohn–Sham levels are given where they lie at the guest, shifted for its images, which can put them outside the gap.", "cells": "The film is modelled by 6 periodic cells, with no surface, which were chosen from 8 for a low energy and a wide gap. First the learned potential PET-MAD-S 1.6 quenched them from the melt at a median rate of about 80 K/ps, with springs to keep hot anions from pairing. r²SCAN, in an earlier build of our DFT code, then aged each by keeping whichever of over 100 local disturbances lowered it, and r²SCAN+rVV10 relaxed it to zero stress. This record uses 2 of them.", "check_against_measurements": "This film and charge haven't been checked. In the method's main check, which it missed, singly charged ions' barriers in SiO₂ and As₂Se₃ were about a quarter too low. Six looser comparisons were from 56% too low to 31% too high, and four disputed or doubtful measurements were missed by factors of 2 to 9.", "known_errors": "Cells' barriers scatter by a median 21% of their mean. A missed chain leaves a barrier too high, and a missed site too low. Searched twice as hard from another seed, 11 barriers under 2.8 eV moved by a mean of 7% (37% at worst). Higher ones are usually too high: 11 moved by a mean of 12% (39% at worst), mostly downwards. The RPA, at r²SCAN's structures, differed from 113 full shells' barriers by a mean of 4%, and VASP's r²SCAN from 14 barriers by 1%. In cells four times as large, 9 barriers at charge +1 moved by a mean of 1.4%, and 3 other saddles weren't found again. Real films have rarer and deeper traps, and other defects, than a few small cells do.", "film_alone": {"atoms_in_a_cell": {"Hf": 20, "La": 20, "O": 70}, "density_g_per_cm3": 7.73, "r²SCAN_permittivity_at_Γ_as_a_median_of_three_cells": {"static": 21.91, "optical": 4.13}, "gap_at_Γ_eV": {"r²SCAN": 4.1, "r²SCAN+rVV10": 4.03, "PBEsol": 3.6, "HSE06": 5.19, "DD-PBE0": 5.84}}, "definitions": "A cell's barrier is the highest top on the lowest chain of hops found that takes the guest from its lowest site to a site at least 10 Å away, and counts from the lowest site. The search, in r²SCAN, pulled the guest from the low sites in many directions, ran elastic bands between some of them, converged the saddles that mattered, and relaxed to both sides of each. The other methods were run only at the first site and r²SCAN's one or two highest tops, so they can miss their own highest. It's that atom's own barrier, with no field and no other defect. The charge is the whole cell's, and the barrier has no correction for its images. The film's strain energy is that of its atoms as they stand, with the guest taken away, over the untouched film. Its lasting change compares the last site with the first, each emptied and relaxed. Two of the film's atoms count as bonded up to 0.33 Å over their covalent radii's sum, unless both are Si, Ge, B or P and they share two or more N, O or C neighbours. A bond is listed as broken or made only if their distance also changes by over 0.5 Å, and a metal's contacts with metals, Si or Ge aren't listed.", "this_charge's_mean_energy_over_the_stablest_at_mid-gap_eV": {"r²SCAN": 0.0, "HSE06": 0.0}, "mean_barrier_eV": {"r²SCAN": 3.13, "r²SCAN+rVV10": 3.12, "PBEsol": 2.72, "HSE06": 3.02, "DD-PBE0": 3.02}, "methods_spread_percent_of_r²SCAN's": 13, "methods_agree_on_the_cells'_order": true, "rates": {"about": "log₁₀ of the rate a second of such a move, from each method's mean barrier, with an assumed prefactor of 10¹³ a second, no field, and the film and the charge unchanged. An error of 0.2 eV is 1.5 powers of ten at 400 °C.", "100 °C": {"r²SCAN": -29.3, "r²SCAN+rVV10": -29.1, "PBEsol": -23.7, "HSE06": -27.8, "DD-PBE0": -27.8, "r²SCAN's_slowest_and_fastest_cells": [-32.4, -26.0]}, "400 °C": {"r²SCAN": -10.4, "r²SCAN+rVV10": -10.4, "PBEsol": -7.4, "HSE06": -9.6, "DD-PBE0": -9.6, "r²SCAN's_slowest_and_fastest_cells": [-12.2, -8.6]}}, "by_cell": {"cell 1": {"search": "14 paths that a learned potential proposed, 242 pulls and 6 bands met 156 sites and 73 converged saddles, in 13,560 force calls, of which the last 4,833 gained little or nothing.", "barrier_eV": {"r²SCAN": 2.89, "r²SCAN+rVV10": 2.87, "PBEsol": 2.69, "HSE06": 2.96, "DD-PBE0": 2.95, "RPA on r²SCAN's orbitals, at Γ only, with a screening cutoff of 400 eV": 3.01}, "r²SCAN": {"lowest_site": {"film's_bonds_changed": {"broken": {"Hf–O": 1, "La–O": 2}, "made": {"La–O": 2}}, "neighbours_Å": "O 1.73, O 1.75, O 1.77, O 1.77", "guest's_Bader_charge_e": 2.55, "cell's_moment_μB": 0, "film's_strain_energy_eV": 6.9, "atoms_within_3.6_Å_of_the_guest_xyz": "O -1.63 0.55 0.06; O 1.20 1.26 0.14; O 0.64 -0.92 1.36; O -0.02 -1.05 -1.43; Hf 2.49 0.25 1.63; La 1.53 -2.60 -0.46; La -0.39 3.16 0.08; La -2.35 -0.72 -2.18; La -0.90 -1.64 3.04"}, "highest_top": {"distance_from_the_lowest_site_Å": 4.3, "film's_bonds_changed_since_then": {"broken": {"Hf–O": 1, "La–O": 5}, "made": {"Hf–O": 1, "La–O": 3}}, "neighbours_Å": "O 1.77, O 1.85, O 1.86, O 1.87, O 2.44", "guest's_Bader_charge_e": 2.55, "cell's_moment_μB": 0, "film's_strain_energy_eV": 7.33, "atoms_within_3.6_Å_of_the_guest_xyz": "O 1.24 -0.64 -1.10; O -1.47 -0.53 -1.01; O -1.04 0.77 1.34; O 1.13 1.48 0.14; O 0.26 -1.96 1.43; Hf 2.86 0.55 -0.52; La -2.47 -1.15 1.35; La 0.15 -0.94 -3.11; O -1.61 2.63 -1.09; La 0.83 1.94 2.60; Hf -2.15 2.48 0.89; Hf -2.60 0.99 -2.00"}, "hops": [{"top_eV": 2.28, "neighbours_at_the_top_Å": "O 1.71, O 1.71, O 1.72", "next_site_eV": 1.32, "neighbours_there_Å": "O 1.75, O 1.76, O 1.78, O 1.79", "guest_moves_Å": 2.1, "film's_largest_move_Å": 1.4}, {"top_eV": 2.81, "neighbours_at_the_top_Å": "O 1.75, O 1.79, O 1.83, O 1.89", "next_site_eV": 2.07, "neighbours_there_Å": "O 1.73, O 1.77, O 1.80, O 1.81", "guest_moves_Å": 2.0, "film's_largest_move_Å": 1.2, "lesser_sites_passed": 1}, {"top_eV": 2.89, "neighbours_at_the_top_Å": "O 1.77, O 1.85, O 1.86, O 1.87, O 2.44", "next_site_eV": 0.34, "neighbours_there_Å": "O 1.79, O 1.80, O 1.82, O 1.93, O 2.04", "guest_moves_Å": 2.5, "film's_largest_move_Å": 1.3, "lesser_sites_passed": 2}, {"top_eV": 2.76, "neighbours_at_the_top_Å": "O 1.67, O 1.68, O 1.70", "next_site_eV": 1.86, "neighbours_there_Å": "O 1.73, O 1.77, O 1.77, O 1.81", "guest_moves_Å": 2.8, "film's_largest_move_Å": 2.7, "lesser_sites_passed": 5}, {"top_eV": 2.76, "neighbours_at_the_top_Å": "O 1.68, O 1.69, O 1.69", "next_site_eV": 0.99, "neighbours_there_Å": "O 1.75, O 1.77, O 1.77, O 1.78", "guest_moves_Å": 1.6, "film's_largest_move_Å": 1.1}, {"top_eV": 2.85, "neighbours_at_the_top_Å": "O 1.71, O 1.71, O 1.74, O 2.46", "next_site_eV": 2.13, "neighbours_there_Å": "O 1.75, O 1.80, O 1.81, O 1.84, La 2.80", "guest_moves_Å": 1.8, "film's_largest_move_Å": 1.3, "lesser_sites_passed": 1}], "film's_bonds_changed_at_the_end": {"broken": {"Hf–O": 1, "La–O": 7}, "made": {"La–O": 4}}, "lasting_change_in_the_film_eV": 0.86}}, "cell 2": {"search": "12 paths that a learned potential proposed, 221 pulls and 6 bands met 212 sites and 60 converged saddles, in 13,687 force calls, of which the last 5,374 gained little or nothing.", "barrier_eV": {"r²SCAN": 3.36, "r²SCAN+rVV10": 3.38, "PBEsol": 2.75, "HSE06": 3.08, "DD-PBE0": 3.1}, "r²SCAN": {"lowest_site": {"film's_bonds_changed": {"broken": {"Hf–O": 1, "La–O": 11}, "made": {"La–O": 13}}, "neighbours_Å": "O 1.70, O 1.77, O 1.78, O 1.79", "guest's_Bader_charge_e": 2.55, "cell's_moment_μB": 0, "film's_strain_energy_eV": 6.96, "atoms_within_3.6_Å_of_the_guest_xyz": "O -1.24 -1.04 0.53; O -0.25 1.04 -1.41; O 0.77 1.04 1.22; O 1.31 -0.98 -0.74; La 2.18 1.48 -1.26; La 0.11 -0.86 -3.11; La 0.91 -2.99 0.90; O -3.08 1.17 -0.37; Hf -2.20 1.44 -2.19; La -2.91 0.15 1.86; O -2.32 -0.58 -2.51; Hf 2.15 0.47 2.68; O 1.33 -1.51 2.88"}, "highest_top": {"distance_from_the_lowest_site_Å": 8.8, "film's_bonds_changed_since_then": {"broken": {"Hf–O": 1, "La–O": 17}, "made": {"Hf–O": 3, "La–O": 13}}, "neighbours_Å": "O 1.68, O 1.70, O 1.74, O 2.33", "guest's_Bader_charge_e": 2.53, "cell's_moment_μB": 0, "film's_strain_energy_eV": 8.53, "atoms_within_3.6_Å_of_the_guest_xyz": "O -1.43 -0.83 0.28; O 1.38 0.18 0.97; O 0.25 0.07 -1.72; O -0.81 1.70 1.37; O 0.55 -2.70 -0.05; La -0.50 -2.09 2.21; La -1.83 2.48 -0.51; La 2.15 -1.79 -1.84; O -3.18 0.54 -1.08; La 1.42 2.73 1.47"}, "hops": [{"top_eV": 2.06, "top_is": "the highest point of a pull or a band, as no saddle converged", "neighbours_at_the_top_Å": "O 1.68, O 1.74, O 1.76", "next_site_eV": 0.24, "neighbours_there_Å": "O 1.74, O 1.79, O 1.80, O 1.81", "guest_moves_Å": 1.0, "film's_largest_move_Å": 1.3, "lesser_sites_passed": 1}, {"top_eV": 3.01, "neighbours_at_the_top_Å": "O 1.75, O 1.78, O 1.80, O 1.97, O 2.47", "next_site_eV": 1.48, "neighbours_there_Å": "O 1.77, O 1.79, O 1.83, O 1.85, La 2.94", "guest_moves_Å": 3.9, "film's_largest_move_Å": 2.3, "lesser_sites_passed": 7}, {"top_eV": 2.93, "neighbours_at_the_top_Å": "O 1.69, O 1.70, O 1.74", "next_site_eV": 0.61, "neighbours_there_Å": "O 1.75, O 1.77, O 1.78, O 1.78", "guest_moves_Å": 3.4, "film's_largest_move_Å": 1.6, "lesser_sites_passed": 3}, {"top_eV": 2.67, "neighbours_at_the_top_Å": "O 1.69, O 1.76, O 1.77, O 2.27, O 2.35", "next_site_eV": 0.67, "neighbours_there_Å": "O 1.74, O 1.76, O 1.78, O 1.78", "guest_moves_Å": 2.6, "film's_largest_move_Å": 1.3, "lesser_sites_passed": 4}, {"top_eV": 2.92, "top_is": "the highest point of a pull or a band, as no saddle converged", "neighbours_at_the_top_Å": "O 1.69, O 1.71, O 1.88, O 2.07", "next_site_eV": 0.99, "neighbours_there_Å": "O 1.74, O 1.75, O 1.75, O 1.76", "guest_moves_Å": 2.6, "film's_largest_move_Å": 1.4, "lesser_sites_passed": 1}, {"top_eV": 3.36, "neighbours_at_the_top_Å": "O 1.68, O 1.70, O 1.74, O 2.33", "next_site_eV": 2.75, "neighbours_there_Å": "O 1.71, O 1.72, O 1.77, O 1.79, La 2.87", "guest_moves_Å": 2.4, "film's_largest_move_Å": 1.7, "lesser_sites_passed": 4}], "film's_bonds_changed_at_the_end": {"broken": {"Hf–O": 1, "La–O": 12}, "made": {"Hf–O": 3, "La–O": 9}}, "lasting_change_in_the_film_eV": -0.38}}}, "doubts": ["Some of these results are doubtful; see the notes after them."], "notes_on_the_results": {"doubts": ["In cell 1 the guest leaves the film damaged, so a lower way probably exists, which may be a collective one."]}, "run_times": ["further relaxations at one charge, in r²SCAN at the searches' cutoff, in our DFT code, 2 runs (111 atoms): 106 to 117 s each on one H100.", "a stretch of the search for hops, in r²SCAN at the searches' cutoff, in our DFT code, 4 runs (111 atoms): 428 to 1,169 s each on one H100.", "searches for saddles and their ends with a learned potential, and not DFT, 4 runs (111 atoms): 620 to 742 s each on one shared H100.", "saddles from proposed paths, in r²SCAN at the searches' cutoff, in our DFT code, 2 runs (111 atoms): 334 to 361 s each on one H100.", "single points in r²SCAN, with the search for lower states, in our DFT code, 8 runs (110 to 111 atoms): 121 to 1,164 s each on 8 vCPUs (AMD EPYC 9755, Intel Xeon 6975P-C).", "single points in r²SCAN, then r²SCAN+rVV10, then PBEsol, with the search for lower states, in our DFT code, 5 runs (111 atoms): 210 to 317 s each on 8 vCPUs (AMD EPYC 9755, Intel Xeon 6975P-C).", "single points in HSE06, then DD-PBE0, with the search for lower states, in our DFT code, 5 runs (111 atoms): 21 to 38 s each on one H100.", "relaxations of the film with the guest taken out, in r²SCAN at the searches' cutoff, in our DFT code, 2 runs (110 atoms): 583 to 765 s each on 4 vCPUs (AMD EPYC 9755).", "single point with r²SCAN, then the RPA, in our DFT code, 3 runs (111 atoms): 62 to 65 s each on one H100."]}